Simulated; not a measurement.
{"formula": "K2Mg(NH2)4", "space_group": "P2_1/c", "property": "refractive index and optical absorption", "method": {"name": "r²SCAN by independent particles, moved to HSE06's gap, without excitons, local fields, phonons or spin–orbit coupling", "program": "dft", "known_error": "In our tests on 54 crystals with direct gaps over 1.2 eV, it missed the refractive index measured below the gap by 3% on average, while Abbe numbers were about a quarter too high, and absorption near the edge was often only half the measured."}, "notes": ["The onsets share the error of HSE06's gap. In our tests on 150 semiconductors to which it gave 1 to 4 eV, HSE06 missed the measured gap by 0.3 eV on average, and was up to about 1 eV too narrow in ionic ones.", "The remaining notes are on the crystal's structure and ground state.", "The gap in r²SCAN is typically 20 to 30% too narrow, by our tests."], "structure": {"cell": {"a": 7.34, "b": 6.941, "c": 13.411, "beta": 104.22}, "sites": [["K", "4e", 0.0867, 0.1328, 0.3935], ["K", "4e", 0.4116, 0.6531, 0.1035], ["Mg", "4e", 0.2052, 0.2048, 0.1528], ["N", "4e", 0.0666, 0.7264, 0.4418], ["N", "4e", 0.2704, 0.5385, 0.7422], ["N", "4e", 0.2323, 0.0553, 0.7464], ["N", "4e", 0.3865, 0.2437, 0.0555], ["H", "4e", 0.1029, 0.6082, 0.4877], ["H", "4e", 0.192, 0.657, 0.7476], ["H", "4e", 0.1637, 0.7248, 0.3988], ["H", "4e", 0.134, 0.0196, 0.7853], ["H", "4e", 0.402, 0.5945, 0.7541], ["H", "4e", 0.3841, 0.119, 0.0145], ["H", "4e", 0.3527, 0.005, 0.7943], ["H", "4e", 0.4774, 0.75, 0.4022]], "relaxed_in": "r²SCAN", "starting_structure": "a calculated one from the Materials Project"}, "values": {"refractive_index_at_long_wavelengths": 1.59, "electronic_permittivity": 2.52, "refractive_index_at_589_nm": 1.61, "refractive_index_at_589_nm_by_polarisation": {"along a": 1.58, "along b": 1.62, "perpendicular to the ab plane": 1.63}, "birefringence_at_long_wavelengths": 0.04, "birefringence_at_589_nm": 0.051, "abbe_number": 35, "onset_of_direct_absorption_at_1_per_μm_eV": 4.25, "onset_above_band_gap_eV": 0.29, "onset_of_direct_absorption_at_10_per_μm_eV": 6.05, "direct_absorption_at_589_nm_per_μm": 0, "efficiency_of_an_ideal_solar_cell_0.5_μm_thick_by_direct_absorption_percent": 0.0}, "ground_state": {"method": "r²SCAN", "program": "dft", "energy_above_hull_meV_per_atom": 0, "magnetic_order": "none"}, "notes_on_the_results": {"notes": ["Every transition is moved up by 0.89 eV, which makes the least direct gap 3.96 eV, as in HSE06. That is also its band gap.", "The transition across r²SCAN's least direct gap, at Γ, is weak: its Kane energy 2|p|²/m is 0.26 eV, as a mean over polarisations. That is summed over the 2 transitions within about 0.03 eV of the lowest. The first transition at that point whose mean Kane energy is 1 eV or more lies 0.31 eV higher.", "Some polarisation reaches 1 per μm at 4.04 eV, and at 4.86 eV all of them do, a spread of 0.82 eV. The first polarisation lies nearly perpendicular to the ab plane and the last at 3° from a, 89° apart.", "Up to 11 eV, the mean ε₂, smoothed, has a peak of 1.9 at 8.2 eV."]}, "run_times": {"this_property": ["HSE06 single point with band energies (60 atoms, 12 k-points, bands at 7 k-points): 42 s on 32 vCPUs (AMD EPYC).", "r²SCAN single point with independent-particle optics, 2 runs (60 atoms, 32 k-points): 18 s (1 k-point for the optics, 87 empty bands) and 12 min (154 empty bands) on 16 vCPUs (AMD EPYC).", "Together these used 3.7 vCPU-hours."]}}